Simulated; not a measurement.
{"formula": "Ba2O", "space_group": "P4/nmm", "property": "one free layer's structure and bands, and the energy to peel it off the crystal", "method": {"name": "r²SCAN+rVV10", "program": "dft", "known_error": "In our tests its exfoliation energies lay within the wide scatter of measurements for three crystals and 35% under the one measurement for a fourth, and of gapless layers only graphene has been compared, whose work function it put 0.3 eV too low."}, "notes": ["The layer's values leave out spin–orbit coupling.", "The layer was relaxed with about 14 Å of vacuum between its images, keeping its symmetry, and wasn't tested for distortions or unstable vibrations. Its cell is converged to about 0.3% by its stress, with any steps made between relaxations in fixed cells.", "The space group and the ground state are the bulk crystal's, as are the sizes of the errors in the later notes, though their warnings about the method hold for the layer too."], "caution": "Some of these results are doubtful; see the notes after them.", "structure": {"free_layer": {"layer_group_in_its_standard_setting": "p4/nmm", "cell": {"a": 5.029, "b": 5.029, "gamma": 90.0}, "columns": ["element", "x", "y", "height_Å"], "atoms": [["Ba", 0.5, 0.5, -3.286], ["Ba", 0.0, 0.5, 0.0], ["Ba", 0.5, 0.0, 0.0], ["Ba", 0.0, 0.0, 3.286], ["O", 0.5, 0.5, -0.91], ["O", 0.0, 0.0, 0.91]], "relaxed_in": "r²SCAN+rVV10"}, "bulk_crystal": {"origin_choice": 2, "cell": {"a": 5.083, "c": 9.49}, "sites": [["Ba", "2a", 0.75, 0.25, 0], ["Ba", "2c", 0.25, 0.25, 0.3463], ["O", "2c", 0.25, 0.25, 0.0896]], "relaxed_in": "r²SCAN+rVV10", "starting_structure": "a calculated one from the Open Quantum Materials Database"}}, "values": {"exfoliation_energy_meV_per_Å2": 30.2, "exfoliation_energy_meV_per_atom": 130, "layer_band_gap_eV": 0.0, "layer_work_function_eV": 2.06, "layer_magnetic_order": "none", "layer_thickness_between_outermost_nuclei_Å": 6.57, "layer_strain_when_freed_percent": -1.1, "layer_spacing_in_the_crystal_Å": 9.49, "shortest_contact_between_layers_Å": 4.63}, "ground_state": {"method": "r²SCAN+rVV10", "program": "dft", "energy_above_hull_meV_per_atom": 52, "magnetic_order": "none"}, "notes_on_the_results": {"notes": ["The layer's bands touch or nearly do, so in this method any gap is under 0.05 eV.", "The shortest contact between the crystal's layers is Ba–Ba, which may be partly a chemical bond, unlike those in the van der Waals crystals of our tests.", "The remaining notes are on the crystal's structure and ground state.", "Another structure of this formula, one from our own calculations in space group Ibam, lies 30 meV per atom below the crystal."]}, "run_times": {"this_property": ["r²SCAN+rVV10 single point, 3 runs (6 atoms): from 17 s to 23 s (both of those: 121 k-points, cell with vacuum) on 4 vCPUs (AMD EPYC), summing to 60 s.", "r²SCAN+rVV10 single point (6 atoms, 847 k-points): 11 s on 16 vCPUs (AMD EPYC).", "r²SCAN+rVV10 relaxation in a fixed cell, 3 runs (6 atoms, 121 k-points, cell with vacuum): from 8 s (5 steps) to 9 s (4 steps) on 16 vCPUs (AMD EPYC), summing to 25 s.", "r²SCAN+rVV10 single point with band energies, 3 runs (6 atoms, 121 k-points, cell with vacuum): from 10 s (bands at 50 k-points) to 17 s (bands at 178 k-points) on 16 vCPUs (AMD EPYC), summing to 41 s.", "r²SCAN+rVV10 single point with band energies, 2 runs (6 atoms, 121 k-points, bands at 29 k-points, cell with vacuum): 24 to 39 s each on 4 vCPUs (AMD EPYC).", "Together these used 29 vCPU-minutes."]}}